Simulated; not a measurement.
{"formula": "Sb2Te3", "space_group": "R-3m", "property": "sound speeds, the Debye temperature, and rough estimates of the thermal conductivity", "method": {"name": "Christoffel's equation for sound, starting from the crystal as relaxed in vdW-DF2", "program": "VASP 6.6.1", "run_in": "vdW-DF2", "by_quantity": ["Debye temperature, longitudinal speed of sound, transverse speed of sound: vdW-DF2, from the elastic constants"], "in_general": "The elastic constants, from strained cells in the ground state's own method, give the speeds and the Debye temperature. Cahill's model gives the conductivity of a glass, and Slack's formula a rough one for the crystal, with no scattering calculated and the anharmonicity guessed from Poisson's ratio. In our test on 51 measured crystals, with r²SCAN's elastic constants, Slack's was typically off by a factor of 2.6, either way. The ground state's own program gives the stresses. Our own scripts fit the elastic constants to them, and apply the published formulas."}, "values": {"longitudinal_sound_speed_of_a_polycrystal_in_km/s": 2.63, "shear_sound_speed_of_a_polycrystal_in_km/s": 1.52, "Debye_mean_of_the_sound_speeds_in_km/s": 1.62, "highest_sound_speed_in_any_direction_in_km/s": 3.23, "lowest_sound_speed_in_any_direction_in_km/s": 1.21, "acoustic_impedance_of_a_polycrystal_in_MRayl": 14.2, "Debye_temperature_from_the_elastic_constants_in_K": 143, "least_lattice_thermal_conductivity_at_300_K_by_Cahill's_model_in_W/(m_K)": 0.27, "lattice_thermal_conductivity_at_300_K_by_Slack's_formula_in_W/(m_K)": 2.0}, "structure": {"cell": {"a": 4.514, "c": 32.722}, "sites": [["Sb", "6c", 0, 0, 0.3973], ["Te", "3a", 0, 0, 0], ["Te", "6c", 0, 0, 0.2167]], "relaxed_in": "vdW-DF2", "starting_structure": "a measured one from the Crystallography Open Database"}, "notes_on_the_results": {"notes": ["Sound, from the elastic constants by VASP's vdW-DF2: in a polycrystal 2.63 km/s lengthwise and 1.52 in shear, from a bulk modulus of 20.6 GPa, a shear modulus of 12.5 GPa and a density of 5.40 g/cm³. Its acoustic impedance is 14.2 MRayl.", "The three waves' speeds in km/s are 3.16, 2.04 and 1.21 along a; 1.97, 1.38 and 1.38 along c. Over all directions they range from 1.21 to 3.23.", "Debye temperature: 143 K, from a mean speed of 1.62 km/s, which is over the single crystal's directions and weights the slowest waves most.", "Cahill's model gives 0.27 W/(m K) at 300 K for the conductivity that its lattice would have as a glass, which is roughly the least that it could have.", "Slack's formula gives 2 W/(m K) at 300 K, for 5 atoms in the primitive cell and a Grüneisen parameter of 1.49, which is only guessed from Poisson's ratio, 0.25. No scattering of phonons was calculated."]}, "run_times": {"this_calculation": ["The learned potential PET-OMat, finite-difference Hessian to precondition DFT's relaxation, 5 runs (5 atoms): 7 to 8 s each on 4 vCPUs (AMD EPYC), summing to 39 s.", "VASP, vdW-DF2 relaxation in a fixed cell for the elastic constants, 5 runs (5 atoms, 15×15×15 k-mesh): from 10 min (3 steps) to 58 min (4 steps) on 16 vCPUs, summing to 3.5 h.", "VASP, vdW-DF2 single point for the elastic constants (5 atoms, 15×15×15 k-mesh): 4.3 min on 16 vCPUs (AMD EPYC).", "Together these used 58 vCPU-hours."]}}